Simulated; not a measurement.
{"material": "amorphous Mg₀.₉Ga₀.₁O₁.₀₅ on GaN", "family": "amorphous insulators on GaN and silicon carbide", "design": {"channel": "GaN", "host": "Mg", "guest": "Ga", "share": 0.1, "nitrogen": 0}, "what": "one cell of amorphous Mg₀.₉Ga₀.₁O₁.₀₅", "formula": "Ga6Mg58O67", "method": "Quenched from the melt with the learned potential PET-MAD, which also gave the vibrations, and relaxed with its cell in r²SCAN (our DFT code). The gap with vibrations is from one snapshot, so its difference from the gap at rest is noisy. A gap is at Γ. It passes over one filled level for every 20 anions, and up to as many empty ones that are spread over fewer than ten atoms. The optical permittivity is from r²SCAN in VASP.", "check_against_measurements": {"summary": "Barriers for holes were compared with 18 photoemission values from three groups, mostly of simple oxides on GaN. A change of insulator within one group's values was 0.63 eV off, against 1.03 eV for predicting no change, but among the metal oxides alone it was hardly better than predicting no change. Barriers for electrons failed the same check (1.6 eV off, no better than no change), and oxynitrides, the interface's own dipole and the other properties are unchecked.", "properties": {"barrier for holes": {"bar": "missed, with an error in a change of 0.63 eV, where 0.5 was allowed and predicting no change gives 1.03", "least_change_taken_as_resolved": "0.65 eV"}}, "failed": {"barrier for electrons": "an error in a change of 1.63 eV, against a bar of 0.50 and 1.60 for predicting no change"}}, "known_limit": "Against 12 measured cases on GaN and SiC, ten of this method's conduction edges were within about 0.8 eV, as often high as low. MgO's was about 3 eV too low, and that of an oxide of Al and Ti 1.5 eV too high. So a change in the barrier for electrons between insulators was no better than predicting none.", "caveats": ["By our own rule, a cell is partly crystallised if its cations' strongest Bragg peak is over half a perfect crystal's. Glassy ones have 0.15 to 0.4 of it, and some lie between.", "The hybrid's gaps of these glasses can miss those of real films by about 2 eV either way. Silica's is 9.9 eV against a measured 8.9 (Afanas'ev and Stesmans, 2000), and MgO's barriers on GaN are 2.3 eV for holes and 0.1 for electrons, against a measured 1.2 and 2.8 (Supardan and colleagues, 2019)."], "quench_ps": 14.1, "partly_crystallised": false, "density_g_cm3": 3.254, "optical_permittivity_zz": 2.962, "gap_ev": {"r2scan": 3.339, "hse06": 4.323, "dielectric_dependent_pbe0": 5.893, "dielectric_dependent_pbe0_with_vibrations": 5.635}, "cations": {"Ga": {"anions_around": 4.333, "median_bond_angstrom": 1.883}, "Mg": {"anions_around": 4.81, "median_bond_angstrom": 2.037}}, "largest_force_left_ev_angstrom": 0.026, "structure_from_learned_potential": {"lattice_angstrom": [[11.416, 0.0, 0.0], [0.0, 11.416, 0.0], [0.0, 0.0, 11.416]], "sites_fractional": [["Mg", 0.8981, 0.0982, 0.4971], ["Mg", 0.5361, 0.8864, 0.6908], ["Mg", 0.8698, 0.549, 0.5298], ["Mg", 0.0285, 0.6379, 0.6759], ["O", 0.7466, 0.7526, 0.9458], ["O", 0.4358, 0.221, 0.3071], ["Ga", 0.4454, 0.1806, 0.0828], ["O", 0.1463, 0.7729, 0.6976], ["O", 0.2722, 0.6877, 0.1202], ["O", 0.7972, 0.9682, 0.4722], ["Mg", 0.7921, 0.996, 0.712], ["Mg", 0.4607, 0.3649, 0.2201], ["Mg", 0.745, 0.2825, 0.1788], ["O", 0.5476, 0.5074, 0.6598], ["Mg", 0.01, 0.6771, 0.3572], ["O", 0.6675, 0.8477, 0.2715], ["Mg", 0.7427, 0.2871, 0.4369], ["Mg", 0.2413, 0.3493, 0.9795], ["O", 0.1987, 0.6148, 0.3564], ["O", 0.2131, 0.2769, 0.8183], ["Mg", 0.4078, 0.2723, 0.8309], ["Mg", 0.1699, 0.5635, 0.1893], ["Mg", 0.1952, 0.0521, 0.1247], ["O", 0.0933, 0.2462, 0.6056], ["Mg", 0.7777, 0.7309, 0.7728], ["Mg", 0.9342, 0.8615, 0.5099], ["Mg", 0.8822, 0.1699, 0.8584], ["O", 0.3725, 0.0336, 0.1619], ["O", 0.9094, 0.2548, 0.437], ["O", 0.6771, 0.4559, 0.8722], ["Mg", 0.4239, 0.2532, 0.4733], ["Mg", 0.9848, 0.8266, 0.1522], ["O", 0.1617, 0.1227, 0.2859], ["O", 0.3658, 0.8945, 0.6403], ["Mg", 0.4437, 0.6643, 0.1127], ["O", 0.5765, 0.2951, 0.1028], ["O", 0.9019, 0.3572, 0.1973], ["O", 0.8907, 0.8575, 0.7445], ["O", 0.3693, 0.4342, 0.8773], ["Mg", 0.7523, 0.0701, 0.0737], ["O", 0.2884, 0.142, 0.4963], ["O", 0.3801, 0.6814, 0.5366], ["O", 0.2471, 0.943, 0.9449], ["O", 0.3772, 0.1372, 0.9348], ["O", 0.8697, 0.1404, 0.6615], ["Mg", 0.6621, 0.3082, 0.951], ["Mg", 0.3919, 0.4432, 0.6266], ["Mg", 0.4186, 0.9639, 0.0093], ["O", 0.2051, 0.0516, 0.7195], ["O", 0.6639, 0.3825, 0.3175], ["Mg", 0.3311, 0.9716, 0.7967], ["Mg", 0.5613, 0.7715, 0.9107], ["Mg", 0.909, 0.4827, 0.8391], ["O", 0.9624, 0.6977, 0.5232], ["Ga", 0.5968, 0.7593, 0.3799], ["Ga", 0.5992, 0.0606, 0.8784], ["Mg", 0.0652, 0.88, 0.813], ["O", 0.4993, 0.9966, 0.3774], ["O", 0.0098, 0.0483, 0.8495], ["Mg", 0.101, 0.9635, 0.3391], ["O", 0.9447, 0.3246, 0.8001], ["Mg", 0.1043, 0.3831, 0.7264], ["O", 0.0277, 0.7934, 0.9679], ["O", 0.5863, 0.2156, 0.8276], ["O", 0.3345, 0.3027, 0.1181], ["Ga", 0.2995, 0.739, 0.6664], ["Mg", 0.8654, 0.8858, 0.9357], ["O", 0.4386, 0.761, 0.3142], ["O", 0.1451, 0.8936, 0.1794], ["O", 0.3734, 0.6685, 0.7909], ["Mg", 0.5374, 0.67, 0.6118], ["Mg", 0.8061, 0.9486, 0.2929], ["O", 0.6268, 0.0258, 0.6702], ["Mg", 0.9214, 0.3115, 0.6183], ["Mg", 0.7061, 0.4752, 0.7107], ["O", 0.7373, 0.1196, 0.2497], ["O", 0.4212, 0.2691, 0.6548], ["O", 0.8356, 0.9167, 0.1113], ["O", 0.2324, 0.4865, 0.647], ["O", 0.1254, 0.4364, 0.0824], ["Mg", 0.2569, 0.781, 0.2754], ["Mg", 0.7159, 0.5781, 0.9897], ["O", 0.5149, 0.827, 0.0761], ["Mg", 0.2551, 0.2076, 0.6583], ["O", 0.8404, 0.5846, 0.7158], ["Mg", 0.1344, 0.2048, 0.441], ["Mg", 0.1911, 0.812, 0.033], ["O", 0.0086, 0.467, 0.59], ["Mg", 0.1664, 0.1232, 0.8935], ["Mg", 0.6297, 0.9966, 0.4981], ["Mg", 0.5803, 0.1405, 0.3184], ["O", 0.1286, 0.3622, 0.3557], ["Mg", 0.9773, 0.3281, 0.0434], ["O", 0.4251, 0.4298, 0.4573], ["O", 0.9605, 0.8555, 0.3285], ["Mg", 0.3808, 0.5879, 0.3855], ["Ga", 0.6334, 0.5342, 0.2674], ["O", 0.7282, 0.6123, 0.1669], ["Mg", 0.0408, 0.0989, 0.6838], ["Mg", 0.0296, 0.6127, 0.9933], ["Mg", 0.4058, 0.8546, 0.4667], ["O", 0.7608, 0.0272, 0.885], ["O", 0.6117, 0.7439, 0.7446], ["O", 0.7531, 0.4039, 0.5626], ["Mg", 0.153, 0.4861, 0.4896], ["Mg", 0.5002, 0.9115, 0.2245], ["Mg", 0.5823, 0.1917, 0.6572], ["O", 0.8111, 0.2315, 0.0128], ["Mg", 0.8864, 0.5365, 0.1791], ["O", 0.5769, 0.0652, 0.0434], ["O", 0.0471, 0.0106, 0.5138], ["O", 0.0168, 0.6537, 0.1744], ["O", 0.6309, 0.6076, 0.4205], ["O", 0.6095, 0.1926, 0.4867], ["Mg", 0.2533, 0.5473, 0.8122], ["O", 0.5749, 0.8258, 0.5245], ["O", 0.9125, 0.5268, 0.3594], ["O", 0.0781, 0.5493, 0.8328], ["Ga", 0.9667, 0.3753, 0.3427], ["O", 0.2542, 0.9068, 0.4026], ["O", 0.1208, 0.1973, 0.0473], ["Mg", 0.6999, 0.789, 0.1121], ["Mg", 0.1782, 0.2827, 0.1964], ["Mg", 0.5942, 0.4529, 0.4928], ["O", 0.4945, 0.9341, 0.8524], ["O", 0.4743, 0.5362, 0.2332], ["Mg", 0.2238, 0.983, 0.5595], ["Mg", 0.3356, 0.0765, 0.335], ["O", 0.5454, 0.6179, 0.9858], ["O", 0.887, 0.5144, 0.0033], ["Mg", 0.5029, 0.5359, 0.8476]]}, "structure_after_r2scan": {"lattice_angstrom": [[11.285, 0.19, 0.103], [0.19, 11.392, 0.238], [0.103, 0.238, 11.522]], "sites_fractional": [["Mg", 0.8927, 0.0968, 0.4974], ["Mg", 0.5353, 0.8847, 0.6939], ["Mg", 0.8635, 0.55, 0.5268], ["Mg", 0.0239, 0.6275, 0.6672], ["O", 0.7457, 0.7516, 0.9464], ["O", 0.4377, 0.2258, 0.3051], ["Ga", 0.453, 0.1803, 0.0937], ["O", 0.1343, 0.7727, 0.6818], ["O", 0.2763, 0.6952, 0.123], ["O", 0.7993, 0.9671, 0.4685], ["Mg", 0.7852, 0.0005, 0.7203], ["Mg", 0.4606, 0.369, 0.2096], ["Mg", 0.7537, 0.2813, 0.1792], ["O", 0.5417, 0.5075, 0.6652], ["Mg", 0.0085, 0.6764, 0.3544], ["O", 0.6769, 0.8448, 0.2718], ["Mg", 0.7448, 0.2909, 0.4394], ["Mg", 0.2394, 0.3457, 0.9752], ["O", 0.1982, 0.6167, 0.3551], ["O", 0.219, 0.2661, 0.8188], ["Mg", 0.4124, 0.273, 0.827], ["Mg", 0.1738, 0.5696, 0.1877], ["Mg", 0.1966, 0.0576, 0.1266], ["O", 0.0956, 0.2437, 0.6087], ["Mg", 0.7723, 0.7282, 0.7726], ["Mg", 0.9382, 0.8603, 0.5071], ["Mg", 0.8753, 0.1707, 0.858], ["O", 0.3719, 0.0372, 0.1651], ["O", 0.914, 0.2553, 0.4394], ["O", 0.7002, 0.4586, 0.8752], ["Mg", 0.424, 0.2541, 0.4721], ["Mg", 0.9887, 0.8285, 0.1525], ["O", 0.1608, 0.1277, 0.286], ["O", 0.3657, 0.8891, 0.6383], ["Mg", 0.4478, 0.6672, 0.1163], ["O", 0.5824, 0.2948, 0.1024], ["O", 0.9102, 0.3556, 0.1993], ["O", 0.882, 0.8565, 0.7475], ["O", 0.3664, 0.4354, 0.8624], ["Mg", 0.7581, 0.0706, 0.0764], ["O", 0.2906, 0.1396, 0.4966], ["O", 0.382, 0.6811, 0.5357], ["O", 0.2513, 0.9598, 0.9542], ["O", 0.4171, 0.1406, 0.9394], ["O", 0.8639, 0.1411, 0.6591], ["Mg", 0.6664, 0.3115, 0.9502], ["Mg", 0.3866, 0.4396, 0.6355], ["Mg", 0.4185, 0.9666, 0.0142], ["O", 0.2014, 0.0408, 0.7206], ["O", 0.6693, 0.3782, 0.3131], ["Mg", 0.3244, 0.9483, 0.798], ["Mg", 0.5659, 0.7749, 0.9179], ["Mg", 0.8934, 0.4797, 0.8428], ["O", 0.9576, 0.6947, 0.5175], ["Ga", 0.6012, 0.7579, 0.3797], ["Ga", 0.5857, 0.0714, 0.8949], ["Mg", 0.0515, 0.8694, 0.8006], ["O", 0.5056, 0.9987, 0.3751], ["O", 0.0014, 0.0417, 0.8479], ["Mg", 0.1018, 0.9673, 0.3374], ["O", 0.9409, 0.3227, 0.7973], ["Mg", 0.101, 0.3785, 0.7252], ["O", 0.0345, 0.7908, 0.9625], ["O", 0.602, 0.2234, 0.822], ["O", 0.3353, 0.3029, 0.1135], ["Ga", 0.2915, 0.7359, 0.6576], ["Mg", 0.8626, 0.8855, 0.9349], ["O", 0.444, 0.7636, 0.3161], ["O", 0.1459, 0.8989, 0.1772], ["O", 0.349, 0.6786, 0.7977], ["Mg", 0.5409, 0.6705, 0.6089], ["Mg", 0.81, 0.9486, 0.2938], ["O", 0.6245, 0.021, 0.6641], ["Mg", 0.9199, 0.3114, 0.6173], ["Mg", 0.7031, 0.4717, 0.7124], ["O", 0.7464, 0.1176, 0.2499], ["O", 0.4222, 0.2629, 0.6545], ["O", 0.8391, 0.9134, 0.1082], ["O", 0.2252, 0.495, 0.646], ["O", 0.131, 0.4478, 0.077], ["Mg", 0.2618, 0.7868, 0.2743], ["Mg", 0.7122, 0.5765, 0.9939], ["O", 0.5195, 0.8259, 0.0804], ["Mg", 0.2582, 0.1964, 0.6603], ["O", 0.8345, 0.5847, 0.7078], ["Mg", 0.1318, 0.2037, 0.4433], ["Mg", 0.1922, 0.8186, 0.031], ["O", 0.0059, 0.4631, 0.5834], ["Mg", 0.1538, 0.1158, 0.8925], ["Mg", 0.6314, 0.9925, 0.4977], ["Mg", 0.5879, 0.1461, 0.3204], ["O", 0.1322, 0.3644, 0.3549], ["Mg", 0.975, 0.3309, 0.0415], ["O", 0.421, 0.4308, 0.4662], ["O", 0.9664, 0.8574, 0.3275], ["Mg", 0.3799, 0.5898, 0.3887], ["Ga", 0.6336, 0.532, 0.2731], ["O", 0.7232, 0.6116, 0.1665], ["Mg", 0.037, 0.0961, 0.6819], ["Mg", 0.0312, 0.6062, 0.991], ["Mg", 0.4094, 0.8556, 0.4644], ["O", 0.7527, 0.031, 0.8893], ["O", 0.6005, 0.7333, 0.7508], ["O", 0.7493, 0.401, 0.5652], ["Mg", 0.154, 0.4839, 0.4866], ["Mg", 0.5136, 0.9218, 0.2206], ["Mg", 0.5887, 0.189, 0.6561], ["O", 0.8172, 0.2314, 0.0152], ["Mg", 0.8868, 0.5378, 0.1793], ["O", 0.584, 0.0556, 0.0648], ["O", 0.047, 0.0121, 0.5136], ["O", 0.0144, 0.6551, 0.174], ["O", 0.6323, 0.6023, 0.4229], ["O", 0.6115, 0.195, 0.4852], ["Mg", 0.2401, 0.5492, 0.809], ["O", 0.5804, 0.8213, 0.5239], ["O", 0.9071, 0.528, 0.3574], ["O", 0.0668, 0.5446, 0.8288], ["Ga", 0.9686, 0.3778, 0.3438], ["O", 0.256, 0.9094, 0.4015], ["O", 0.1206, 0.2031, 0.0439], ["Mg", 0.7055, 0.7893, 0.1141], ["Mg", 0.1764, 0.288, 0.1953], ["Mg", 0.588, 0.4514, 0.5023], ["O", 0.4942, 0.9352, 0.8555], ["O", 0.4731, 0.5364, 0.2383], ["Mg", 0.2228, 0.9807, 0.5583], ["Mg", 0.3382, 0.0797, 0.3355], ["O", 0.539, 0.6152, 0.9832], ["O", 0.8886, 0.511, 0.008], ["Mg", 0.4868, 0.5562, 0.8421]]}, "run_times": ["r²SCAN and HSE06 on the channel's crystal in our DFT code (4 atoms): 11 s on 16 vCPUs (Intel Xeon).", "melt, quench and vibrations of the glass with PET-MAD, 6 runs (131 atoms): 2,876 to 3,607 s each on 4 vCPUs (AMD EPYC).", "r²SCAN relaxation of the glass in our DFT code, 6 runs (131 atoms): 133 to 671 s each on 16 vCPUs (AMD EPYC, Intel Xeon).", "levels of the glass in our DFT code, once with HSE06 and twice with dielectric-dependent PBE0, 6 runs (131 atoms): 381 to 1,175 s each on 16 vCPUs (AMD EPYC).", "melt and quench of the insulator on the channel with PET-MAD, 10 runs (308 atoms): 598 to 1,970 s each on 16 vCPUs (AMD EPYC, Intel Xeon).", "r²SCAN relaxation of the stack in our DFT code, 10 runs (398 atoms): 412 to 1,269 s each on 16 vCPUs (Intel Xeon)."]}